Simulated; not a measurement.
{"formula": "BaMgZn2Ga", "space_group": "Imm2", "property": "orbital make-up of the electronic states", "method": {"name": "r²SCAN, with Löwdin's projections of the states", "program": "our DFT code", "known_error": "In our tests on 61 crystals, our DFT code and VASP agreed within 0.05 eV on a centre and 1 point on a share nine times in ten, but another choice of orbitals often changes a share by 10 to 60% of itself, and typically moves a centre by 0.1 eV, or by 0.3 for an early metal's d and 0.7 for a metal's p."}, "notes": ["Our DFT code projects the states on free atoms' orbitals, made orthogonal by Löwdin's method, and our own script averages over energy, so counts and shares are approximate.", "A shell's centre is the mean energy of the middle 80% of its filled states, over all its element's atoms, and its marks are the means around their 10% and 90% points. Its count includes its share of the bonds, so a formally empty shell has one too.", "In our tests against measurement (in arXiv:1505.05245 and arXiv:2007.11150), r²SCAN put the d states of Zn and Cd 1.6 to 3.2 eV too high.", "Energies are from the Fermi level, and states are counted down to −17 eV. A shell may have gaps between its marks, so its centre is a mean and needn't be a level. Weight in a distant band can pull a mark far out, and the centre too.", "Densities of states are of both spins, and are converged to about 5%, except beside narrow peaks and in dips. Those at the Fermi level are averaged over about 0.1 eV, so beside a steep edge they take in its tail.", "The rest of the states lies in shells that aren't named, such as most elements' outer s, or in no orbital, as between the atoms. Most metals' empty p shells aren't projected on, so their neighbours' counts and shares take in part of that weight.", "The empty d shell of Ba is projected on for the shares, and not for the counts.", "The d shell of Ba is wide enough to take in part of the neighbours' states, so its weight at the Fermi level can be too high.", "These states are calculated without spin–orbit coupling, which would split Ba 5p."], "structure": {"cell": {"a": 4.579, "b": 4.647, "c": 11.145}, "sites": [["Ba", "2a", 0, 0, 0], ["Mg", "2b", 0, 0.5, 0.2531], ["Zn", "2a", 0, 0, 0.6159], ["Zn", "2b", 0, 0.5, 0.7554], ["Ga", "2a", 0, 0, 0.3815]], "relaxed_in": "r²SCAN", "starting_structure": "a calculated one from the Alexandria database"}, "values": {"filled_shells": {"Ba 5p": {"electrons_per_atom": 6.0, "centre_eV": -13.47, "lower_mark_eV": -13.6, "upper_mark_eV": -13.1}, "Zn 3d": {"electrons_per_atom": 10.0, "centre_eV": -7.19, "lower_mark_eV": -7.4, "upper_mark_eV": -6.9}, "Ga 4s": {"electrons_per_atom": 1.7, "centre_eV": -5.93, "lower_mark_eV": -7.7, "upper_mark_eV": -2.2}, "Ga 4p": {"electrons_per_atom": 3.6, "centre_eV": -1.65, "lower_mark_eV": -5.0, "upper_mark_eV": -0.3}}, "states_at_the_fermi_level_per_eV_per_atom": 0.53, "mean_states_per_eV_per_atom_in_ranges_from_the_fermi_level": {"−1.5 to 0 eV": 0.53, "−0.3 to 0 eV": 0.65, "0 to 0.3 eV": 0.46, "0 to 1.5 eV": 0.35}, "shares_at_the_fermi_level_percent": {"Ba 5d": 35, "Ga 4p": 28, "Ga 4s": 2, "Zn 3d": 1, "the rest": 34}, "states_at_the_fermi_level_per_eV_per_atom_of_its_element": {"Ba 5d": 0.93, "Zn 3d": 0.008, "Ga 4s": 0.044, "Ga 4p": 0.75}}, "ground_state": {"method": "r²SCAN", "program": "our DFT code", "energy_above_hull_meV_per_atom": 60, "magnetic_order": "none"}, "notes_on_the_results": {"notes": ["Within 1.5 eV of the Fermi level the density of states, per eV and atom and averaged over about 0.1 eV, is highest (0.81) at −0.40 eV. It stays above half of that from −1.08 to +0.72 eV. Within 1.5 eV of the Fermi level it is lowest (0.18) at +1.30 eV."]}, "run_times": {"this_property": ["Our DFT code, r²SCAN single point with density of states, 2 runs (5 atoms, 9×9×9 k-mesh, 16×16×16 k-mesh for the density of states): 29 to 34 s each on 16 vCPUs (AMD EPYC).", "Of these, the runs added for the analysis of the shells (methods run: r²SCAN) used 9.1 vCPU-minutes.", "Of these, the runs added for the analysis of the Fermi level (methods run: r²SCAN) used 7.7 vCPU-minutes.", "A calculation may also rest on runs that weren't added for it."]}}